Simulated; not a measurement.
{"material": "amorphous SiO₂/largely crystalline HfO₂ with an oxide layer of 50% Dy and 50% Sr", "family": "dipole layers between amorphous silica and largely crystalline hafnia", "design": {"dopant": "Dy", "codopant": "Sr", "share": 50}, "added_cations_1e14_per_cm2": {"Dy": 3.63, "Sr": 3.63}, "method": "Learned potentials made this structure. NEP89 quenched the two films, and PET-MAD relaxed them, and then, with every mass set to 25 u, melted the middle of the stack at 5000 K, held it at 3200 K for 4.5 ps, cooled it to 1400 K in 9 ps and then to 100 K, and relaxed it. r²SCAN in our DFT code at 500 eV (PAW, Γ point, dipole correction) then relaxed it for up to 12 steps, towards 0.12 eV/Å. Atoms tagged 0 stayed where the potentials put them, and those tagged 2 moved as one body. The undoped stacks' and crystalline oxides' values were calculated beforehand in our DFT code, with the same PAW files. A threshold shift is the vacuum step of a blank, which is the same stack with a layer of HfO₂, less this stack's. The learned potential is poor for open 4f shells, so it melted Y in place of Dy, and only the DFT relaxation tells the two apart. There Dy is trivalent, with its 4f electrons held in the core, so their levels are left out of the gap.", "check_against_measurements": "This method missed its check: for six elements, differences between mean shifts were 0.32 V off, where 0.25 was allowed and predicting no change gives 0.44. That supports a large change's direction, and not its size. The other quantities are unchecked. Measured with Dy alone, in other stacks: about −0.25 V from a 1 nm cap, of which an unknown share reached the interface (Van Elshocht et al., Journal of Vacuum Science and Technology B 27, 209, 2009). Measured with Sr alone, in other stacks: the most negative of five caps of unknown dose (Kirsch et al., Applied Physics Letters, 2008), whose shifts were 0.25 to 0.6 V in size (Sivasubramani et al., VLSI Symposium 2007).", "limits": "There is no silicon channel, gate metal or fixed charge, and the layer was put at the interface by hand. The potentials have no explicit long-range electrostatics. PET-MAD's energies favour large dipoles more than r²SCAN's do, so it probably exaggerates differences between layers. The slab's free faces can set its gap. The melt's height is fixed by an assumed volume for each oxide, which the added thickness mostly repeats.", "note": "This is one small glass. Its step scatters from glass to glass by 0.6 to 1.2 V, depending on the layer, so only the mean of many is a prediction. A state's shares are as our DFT code divides it among the atoms, and another division would give other shares.", "caution": "Some of these results are doubtful; see the notes after them.", "zero_of_the_shifts": "The blank only adds HfO₂ to HfO₂, which should shift nothing, yet its vacuum step lies 0.26 ± 0.05 V from that of the stack with no layer, for an unknown cause. So the zero of these shifts is unsure by about that much, and those from the blank were mostly more negative than the measured ones.", "threshold_shift_of_all_cells_V": {"mean": -0.905, "standard_error": 0.085, "cells": 127, "mean_from_the_stack_with_no_layer": -0.65}, "r2SCAN": {"vacuum_step_hafnia_less_silica_eV": -2.106, "slab_gap_eV": 3.593, "highest_filled_state_shares": {"Si": 0.03, "O": 0.95, "Hf": 0.0, "Sr": 0.0, "Dy": 0.02}, "lowest_empty_state_shares": {"Si": 0.0, "O": 0.47, "Hf": 0.53, "Sr": 0.0, "Dy": 0.0}, "threshold_shift_V": 0.24, "largest_force_left_eV_per_angstrom": 0.115, "dopants": {"Dy": {"effective_coordination_number": 4.89, "oxygen_bond_angstrom": 2.234, "share_of_its_oxygens_on_Si": 0.5, "share_of_its_oxygens_on_Hf": 0.5}, "Sr": {"effective_coordination_number": 6.34, "oxygen_bond_angstrom": 2.575, "share_of_its_oxygens_on_Si": 0.43, "share_of_its_oxygens_on_Hf": 0.7}}, "Si_O_Si_bridges": 41, "oxygens_on_one_Si": 14, "O_O_bonds": 0}, "structure_from_the_learned_potentials": {"cell_angstrom": [10.5, 10.5, 29.0], "elements": "Si O O O O Si O Si O O O O O O O O Si O O O O Si Si O Si Si Si Si O O O O O O O O O Si O O O Si Si O O O Si O Si Si Si Si O O Si O O O O O O O Si Si O O Si Si O Si O O O O O O O Hf O O O O O O Hf Hf Hf Hf Hf Hf Hf O O Hf Hf Hf Hf Hf Hf Hf Hf Hf Hf O O O O O Hf O O O Hf O O Hf O O O O O O O O O O O O O Hf O O Hf O O O O O Hf O O O O O Sr O O O O Sr Sr Dy O Sr O O Dy Dy O O O Dy", "tags": "000001100110010111111111100010001000000110111110011101001001010011111110221112121112121112222121111112212212211121221112221222122211222211122112111111111111111111", "positions_angstrom": [[9.438, 1.567, 7.276], [3.667, 6.087, 7.435], [10.252, 8.343, 5.655], [7.912, 2.169, 7.428], [0.241, 3.894, 8.557], [1.194, 9.0, 10.925], [7.434, 9.286, 16.574], [0.986, 3.529, 7.183], [6.335, 0.138, 7.19], [5.953, 5.986, 11.732], [3.229, 1.502, 10.293], [3.45, 8.221, 8.958], [4.907, 9.695, 5.298], [0.693, 2.11, 10.94], [9.073, 8.654, 8.154], [4.768, 4.584, 13.47], [1.967, 6.13, 11.542], [5.14, 2.216, 14.678], [9.77, 4.638, 10.972], [2.544, 1.999, 12.789], [2.993, 8.153, 15.174], [6.697, 6.212, 10.277], [4.565, 3.71, 14.877], [1.313, 5.822, 10.072], [10.446, 5.128, 9.579], [6.342, 1.71, 7.545], [2.511, 9.424, 8.368], [1.383, 8.343, 5.858], [1.494, 10.274, 11.989], [2.467, 2.821, 7.306], [5.47, 8.047, 7.238], [5.261, 2.635, 6.729], [7.811, 3.971, 12.645], [9.355, 0.16, 6.495], [1.267, 4.969, 6.509], [10.402, 2.577, 6.42], [9.43, 6.233, 8.895], [3.481, 10.419, 5.71], [10.253, 1.352, 8.67], [1.683, 9.892, 9.643], [5.497, 6.444, 9.245], [2.72, 5.62, 6.188], [4.759, 4.811, 11.859], [7.393, 4.778, 10.055], [5.721, 1.76, 9.121], [5.124, 6.974, 16.115], [2.037, 1.337, 11.401], [7.583, 8.795, 5.91], [6.082, 9.27, 6.375], [4.86, 1.864, 10.534], [4.44, 8.401, 15.841], [9.144, 7.722, 9.468], [2.229, 6.995, 5.425], [9.459, 0.148, 11.087], [9.071, 9.065, 6.566], [2.196, 9.582, 5.14], [7.875, 8.093, 14.425], [1.453, 8.596, 7.464], [3.56, 4.339, 5.522], [7.724, 7.488, 10.284], [3.37, 10.364, 7.35], [10.278, 8.26, 10.524], [4.518, 7.212, 8.247], [3.714, 2.834, 6.209], [8.545, 2.465, 10.462], [2.02, 7.79, 11.616], [7.054, 9.4, 14.977], [8.305, 3.922, 11.13], [5.21, 0.923, 11.788], [9.812, 1.47, 10.268], [4.964, 3.461, 11.016], [3.457, 1.497, 5.279], [0.316, 9.939, 21.834], [3.82, 2.166, 22.042], [10.481, 6.566, 16.883], [9.615, 8.757, 17.989], [10.059, 1.754, 13.795], [7.319, 0.693, 23.422], [1.666, 5.822, 19.412], [7.314, 9.939, 21.835], [5.578, 2.753, 20.287], [4.303, 6.856, 19.072], [0.699, 3.966, 17.63], [5.566, 7.1, 23.853], [7.865, 6.086, 20.055], [3.818, 0.692, 23.421], [7.497, 2.498, 19.135], [9.419, 4.666, 16.874], [1.602, 9.452, 16.105], [2.067, 8.53, 22.318], [9.068, 3.284, 22.338], [9.065, 4.658, 23.807], [2.068, 1.843, 23.858], [9.05, 7.888, 16.242], [5.567, 8.53, 22.318], [0.182, 0.151, 19.446], [0.334, 7.371, 18.938], [4.856, 0.773, 20.213], [5.849, 5.684, 17.538], [3.486, 5.127, 19.759], [3.501, 8.722, 18.965], [7.316, 5.95, 23.432], [3.816, 5.95, 23.432], [4.295, 9.256, 17.198], [9.066, 7.099, 23.853], [5.566, 9.904, 23.785], [7.891, 6.07, 16.464], [2.065, 4.658, 23.807], [5.568, 3.282, 22.339], [3.354, 0.395, 19.146], [6.873, 4.636, 18.999], [6.286, 0.849, 18.798], [0.316, 5.949, 23.431], [5.701, 4.42, 15.84], [3.815, 4.69, 21.853], [0.318, 0.693, 23.421], [6.912, 7.161, 18.753], [5.379, 9.2, 20.111], [1.692, 8.677, 20.086], [0.316, 4.691, 21.852], [5.567, 4.658, 23.806], [7.317, 4.692, 21.852], [0.997, 0.072, 17.635], [0.317, 2.168, 22.042], [9.07, 9.902, 23.786], [2.066, 7.099, 23.851], [10.397, 9.01, 15.117], [3.817, 7.414, 22.036], [0.316, 7.413, 22.034], [9.067, 8.529, 22.318], [9.065, 7.953, 20.261], [8.782, 0.654, 19.374], [2.069, 3.282, 22.338], [9.068, 1.842, 23.86], [7.317, 7.413, 22.035], [7.319, 2.168, 22.044], [1.964, 8.025, 17.691], [8.232, 3.048, 17.355], [0.426, 3.937, 19.622], [5.57, 1.842, 23.86], [2.068, 9.905, 23.786], [2.311, 3.51, 20.274], [9.573, 5.628, 19.126], [3.812, 9.938, 21.833], [7.847, 2.519, 14.666], [9.015, 3.338, 20.255], [9.839, 4.256, 15.058], [0.699, 1.945, 19.365], [1.345, 5.399, 12.818], [2.329, 5.868, 16.4], [2.46, 2.054, 17.411], [9.652, 10.354, 13.234], [2.976, 3.762, 15.255], [6.974, 5.852, 14.056], [7.615, 0.175, 14.207], [5.398, 9.292, 14.779], [0.95, 3.431, 13.703], [7.422, 9.406, 18.904], [4.111, 4.528, 18.005], [3.484, 5.613, 11.358], [2.569, 0.455, 15.342], [4.125, 0.656, 13.696]]}, "structure_after_r2SCAN": {"cell_angstrom": [10.5, 10.5, 29.0], "elements": "Si O O O O Si O Si O O O O O O O O Si O O O O Si Si O Si Si Si Si O O O O O O O O O Si O O O Si Si O O O Si O Si Si Si Si O O Si O O O O O O O Si Si O O Si Si O Si O O O O O O O Hf O O O O O O Hf Hf Hf Hf Hf Hf Hf O O Hf Hf Hf Hf Hf Hf Hf Hf Hf Hf O O O O O Hf O O O Hf O O Hf O O O O O O O O O O O O O Hf O O Hf O O O O O Hf O O O O O Sr O O O O Sr Sr Dy O Sr O O Dy Dy O O O Dy", "tags": "000001100110010111111111100010001000000110111110011101001001010011111110221112121112121112222121111112212212211121221112221222122211222211122112111111111111111111", "positions_angstrom": [[9.438, 1.567, 7.276], [3.667, 6.087, 7.435], [10.252, 8.343, 5.655], [7.912, 2.169, 7.428], [0.241, 3.894, 8.557], [1.188, 9.068, 10.894], [7.655, 9.522, 16.35], [0.986, 3.529, 7.183], [6.335, 0.138, 7.19], [6.016, 6.054, 11.642], [3.318, 1.488, 10.243], [3.45, 8.221, 8.958], [4.907, 9.695, 5.298], [0.786, 2.152, 10.892], [9.073, 8.654, 8.154], [4.851, 4.703, 13.359], [2.039, 6.219, 11.437], [5.365, 2.371, 14.631], [9.839, 4.674, 10.962], [2.692, 2.061, 12.699], [3.218, 8.395, 14.96], [6.755, 6.227, 10.194], [4.798, 3.869, 14.779], [1.359, 5.867, 9.99], [10.484, 5.155, 9.552], [6.342, 1.71, 7.545], [2.511, 9.424, 8.368], [1.383, 8.343, 5.858], [1.562, 10.334, 11.958], [2.467, 2.821, 7.306], [5.47, 8.047, 7.238], [5.261, 2.635, 6.729], [7.845, 4.08, 12.603], [9.355, 0.16, 6.495], [1.267, 4.969, 6.509], [10.402, 2.577, 6.42], [9.43, 6.233, 8.895], [3.481, 10.419, 5.71], [10.253, 1.352, 8.67], [1.672, 9.946, 9.607], [5.54, 6.423, 9.182], [2.72, 5.62, 6.188], [4.811, 4.903, 11.752], [7.452, 4.788, 10.004], [5.776, 1.808, 9.098], [5.359, 7.17, 15.854], [2.125, 1.365, 11.353], [7.583, 8.795, 5.91], [6.082, 9.27, 6.375], [4.92, 1.939, 10.479], [4.678, 8.599, 15.602], [9.172, 7.733, 9.459], [2.229, 6.995, 5.425], [9.577, 0.16, 11.025], [9.071, 9.065, 6.566], [2.196, 9.582, 5.14], [8.118, 8.343, 14.202], [1.453, 8.596, 7.464], [3.56, 4.339, 5.522], [7.747, 7.52, 10.253], [3.37, 10.364, 7.35], [10.297, 8.27, 10.514], [4.518, 7.212, 8.247], [3.714, 2.834, 6.209], [8.613, 2.49, 10.496], [2.049, 7.866, 11.544], [7.259, 9.619, 14.764], [8.368, 3.971, 11.104], [5.371, 1.043, 11.716], [9.886, 1.515, 10.255], [4.967, 3.542, 10.922], [3.457, 1.497, 5.279], [0.667, 10.33, 21.589], [4.171, 2.556, 21.797], [10.754, 6.835, 16.632], [9.87, 9.014, 17.722], [10.231, 1.914, 13.725], [7.67, 1.084, 23.178], [1.991, 6.131, 19.132], [7.665, 10.33, 21.59], [5.914, 3.089, 20.05], [4.659, 7.158, 18.865], [0.985, 4.255, 17.399], [5.917, 7.491, 23.608], [8.197, 6.462, 19.808], [4.169, 1.082, 23.176], [7.821, 2.816, 18.951], [9.693, 4.934, 16.658], [1.821, 9.688, 15.903], [2.418, 8.921, 22.073], [9.418, 3.674, 22.093], [9.416, 5.048, 23.562], [2.419, 2.234, 23.613], [9.288, 8.117, 16.017], [5.918, 8.921, 22.073], [0.505, 0.464, 19.257], [0.649, 7.684, 18.688], [5.187, 1.1, 19.955], [6.172, 5.955, 17.309], [3.811, 5.444, 19.502], [3.835, 9.016, 18.724], [7.667, 6.34, 23.188], [4.167, 6.341, 23.187], [4.621, 9.468, 16.957], [9.417, 7.49, 23.608], [5.916, 10.295, 23.54], [8.136, 6.3, 16.231], [2.416, 5.048, 23.562], [5.919, 3.673, 22.094], [3.707, 0.681, 18.88], [7.216, 4.971, 18.796], [6.615, 1.179, 18.546], [0.667, 6.34, 23.186], [5.98, 4.63, 15.647], [4.166, 5.081, 21.608], [0.669, 1.084, 23.176], [7.26, 7.489, 18.475], [5.719, 9.531, 19.876], [2.03, 9.011, 19.853], [0.667, 5.082, 21.606], [5.918, 5.049, 23.562], [7.668, 5.083, 21.607], [1.266, 0.317, 17.444], [0.668, 2.559, 21.798], [9.421, 10.293, 23.541], [2.417, 7.49, 23.606], [10.63, 9.237, 14.917], [4.168, 7.804, 21.791], [0.667, 7.804, 21.79], [9.418, 8.92, 22.073], [9.408, 8.299, 20.029], [9.108, 0.965, 19.174], [2.42, 3.673, 22.093], [9.419, 2.233, 23.615], [7.668, 7.804, 21.79], [7.67, 2.558, 21.799], [2.283, 8.294, 17.467], [8.521, 3.319, 17.169], [0.76, 4.254, 19.373], [5.921, 2.233, 23.615], [2.419, 10.296, 23.541], [2.642, 3.844, 20.045], [9.898, 5.961, 18.903], [4.163, 10.329, 21.588], [8.043, 2.719, 14.625], [9.368, 3.668, 20.02], [10.067, 4.456, 14.877], [1.05, 2.243, 19.162], [1.468, 5.475, 12.723], [2.578, 6.097, 16.133], [2.722, 2.298, 17.171], [9.784, 10.509, 13.16], [3.216, 3.907, 15.191], [7.107, 6.09, 13.857], [7.758, 0.421, 14.017], [5.621, 9.463, 14.531], [1.165, 3.521, 13.623], [7.741, 9.735, 18.628], [4.438, 4.816, 17.779], [3.564, 5.737, 11.234], [2.791, 0.69, 15.196], [4.376, 0.826, 13.606]]}, "notes_on_the_results": {"known_limit": "Where our DFT code holds a lanthanide's 4f shell in the core, it uses pslibrary's PAW files with an added f projector. That projector was set by agreement with VASP, so a repeat in VASP isn't wholly independent. "}, "run_times": ["melt and quench of 2 cells with the learned potential PET-MAD, 64 runs (162 atoms): 2,756 to 5,917 s each on 4 vCPUs (AMD EPYC, Intel Xeon).", "r²SCAN relaxation in our DFT code, 128 runs (162 atoms): 117 to 657 s each on 16 vCPUs (AMD EPYC, Intel Xeon).", "HSE06 single point in our DFT code, 3 runs (162 atoms): 577 to 1,061 s each on 16 vCPUs (AMD EPYC, Intel Xeon)."]}